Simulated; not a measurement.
{"formula": "Ra3CoTa2O9", "space_group": "P-3m1", "property": "effective masses", "method": {"name": "r²SCAN+U without spin–orbit coupling or phonons, as the bare bands' conductivity masses, averaged over each edge's carriers at 300 K", "program": "The DFT code and BoltzTraP2 26.3.1"}, "notes": ["A carrier's mass is the harmonic mean over directions.", "The distance to the next band is the least at one k-point, among the states within 0.1 eV of the edge.", "The masses are averaged over magnetic domains.", "The moments are held in their order, which a real crystal may have lost at 300 K. Another order, even of nearly the same energy, can halve or double a heavy mass.", "These masses can depend strongly on the U, and with the same U two codes differed by a quarter in one of our tests. Real carriers in such a crystal may hop as small polarons, which are left out.", "The remaining notes are on the crystal's structure and ground state.", "Nearly all the compounds of Ra from which the hull is built are copies of like elements' compounds, so a missing competing phase is likelier than usual.", "In our tests on oxides, the gap in r²SCAN with a U missed measured ones by 0.5 eV on average, and was about as often too wide as too narrow.", "r²SCAN+U can choose the wrong magnetic order, or give one to a crystal that really has none."], "caution": "Some of these results are doubtful; see the notes after them.", "values": {"electron_mass_mₑ": 1.7, "electron_masses_by_direction_mₑ": {"in the ab plane": 1.6, "along c": 2.1}, "electron_density_of_states_mass_mₑ": 1.5, "effective_density_of_conduction_states_at_300_K_per_cm3": 4.5e+19, "distance_to_the_next_conduction_band_of_its_spin_eV": 0.73, "hole_mass_mₑ": 5.4, "hole_masses_by_direction_mₑ": {"in the ab plane": 4.0, "along c": 16}, "hole_density_of_states_mass_mₑ": 4.7, "effective_density_of_valence_states_at_300_K_per_cm3": 2.6e+20, "distance_to_the_next_valence_band_of_its_spin_eV": 0.05}, "structure": {"cell": {"a": 5.859, "c": 7.212}, "sites": [["Ra", "1a", 0, 0, 0], ["Ra", "2d", "1/3", "2/3", 0.338], ["Co", "1b", 0, 0, 0.5], ["Ta", "2d", "1/3", "2/3", 0.8256], ["O", "3e", 0.5, 0, 0], ["O", "6i", 0.1741, 0.8259, 0.6783]], "relaxed_in": "r²SCAN+U (U = 2.3 eV on Co)", "starting_structure": "a guess, made by putting other elements into another crystal's structure, with its cell estimated from like compounds, by learned potentials and a fit to DFT's volumes"}, "ground_state": {"method": "r²SCAN+U", "program": "dft", "energy_above_hull_meV_per_atom": 0, "magnetic_order": "antiferromagnetic", "kind_of_order_is_decided_in_this_method": false}, "notes_on_the_results": {"notes": ["The magnetic cell is twice as large as the crystal's primitive cell. That folds the bands, so the next band can be the same one, brought from another wavevector.", "The remaining notes are on the crystal's structure and ground state.", "The magnetic order is undecided, since the lowest states are too close to rank with confidence.", "The gap depends on the order: in r²SCAN+U and on the same k-points, another state, with a net moment of 3.0 μB per formula unit, has a gap that is 0.28 eV narrower."], "on_the_method": {"known_error": "We have no test on magnets or on bands as narrow as its holes', whose masses depend strongly on the functional and the U, and whose real carriers often hop as small polarons."}}, "run_times": {"this_property": ["r²SCAN+U single point with band energies, 5 runs (30 atoms, 120 k-points, spin-polarised): from 98 s (bands at 39 k-points) to 7.7 min (bands at 172 k-points) on 16 vCPUs (Intel Xeon), summing to 23 min.", "BoltzTraP2, band interpolation and Boltzmann transport (30 atoms, 16 bands, 444 irreducible k-points): 9 s on 4 vCPUs (Intel Xeon).", "Together these used 6.2 vCPU-hours."]}}